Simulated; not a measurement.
{"formula": "BaSr2PbI8", "space_group": "P2/m", "property": "electric field gradients and quadrupole couplings", "method": {"name": "r²SCAN+rVV10", "program": "dft", "known_error": "In our tests on 74 crystals, 83 quadrupole couplings of various elements lay typically 10% from the measured ones, and within 25% four times in five, though small ones can be far off."}, "notes": ["The gradients are for atoms at rest. Vzz is the tensor's principal value of largest size. A coupling is the size of eQVzz/h, for the isotope's tabulated quadrupole moment Q (Stone, IAEA, INDC(NDS)-0833, 2021). A site's number counts its element's sites in the structure's order.", "Spin–orbit coupling is left out, which can move the gradients at and beside Pb and I. In our tests it moved some heavy elements' by next to nothing, and Bi's in Bi₂Se₃ by over half.", "We haven't compared a gradient at Pb with measurement, so the known error doesn't cover it.", "The remaining notes are on the crystal's structure and ground state.", "Without spin–orbit coupling, the gap in r²SCAN+rVV10 of a halide of Tl or Pb is typically about 10% too narrow.", "With spin–orbit coupling a gap in r²SCAN+rVV10 is usually too narrow, so it needn't be nearer the real one than the gap without."], "caution": "Some of these results are doubtful; see the notes after them.", "values": {"sites": {"Ba": {"Vzz_1e21_V_per_m2": 2.45, "asymmetry": 0.89, "isotope": "137Ba", "quadrupole_coupling_size_MHz": 14.0, "highest_NQR_line_MHz": 7.86}, "Sr": {"Vzz_1e21_V_per_m2": -1.05, "asymmetry": 0.83, "isotope": "87Sr", "quadrupole_coupling_size_MHz": 7.71, "highest_NQR_line_MHz": 1.21}, "Pb": {"Vzz_1e21_V_per_m2": 5.49, "asymmetry": 0.11}, "I1": {"Vzz_1e21_V_per_m2": -11.0, "asymmetry": 0.01, "Vzz_axis": "at 80° to its shortest bond (to Sr)", "isotope": "127I", "quadrupole_coupling_size_MHz": 184, "highest_NQR_line_MHz": 55.1}, "I2": {"Vzz_1e21_V_per_m2": 21.0, "asymmetry": 0.86, "Vzz_axis": "towards a neighbouring Pb", "isotope": "127I", "quadrupole_coupling_size_MHz": 350, "highest_NQR_line_MHz": 94.7}, "I3": {"Vzz_1e21_V_per_m2": 19.4, "asymmetry": 0.84, "Vzz_axis": "towards a neighbouring Pb", "isotope": "127I", "quadrupole_coupling_size_MHz": 323, "highest_NQR_line_MHz": 87.7}}}, "structure": {"cell": {"a": 7.399, "b": 9.796, "c": 7.796, "beta": 90.04}, "sites": [["Ba", "1a", 0, 0, 0], ["Sr", "2l", 0.5, 0.256, 0.5], ["Pb", "1b", 0, 0.5, 0], ["I", "2m", 0.2539, 0, 0.635], ["I", "2n", 0.2422, 0.5, 0.6518], ["I", "4o", 0.2582, 0.2639, 0.1484]], "relaxed_in": "r²SCAN+rVV10", "starting_structure": "a calculated one from the Alexandria database"}, "ground_state": {"method": "r²SCAN+rVV10", "program": "dft", "energy_above_hull_meV_per_atom": 57, "magnetic_order": "none"}, "notes_on_the_results": {"notes": ["By Löwdin's projections, I1's p orbital along the axis of Vzz holds 1.85 electrons, and the two across it 1.77 each on average; I2's p orbital along the axis of Vzz holds 1.68 electrons, and the two across it 1.84 each on average; I3's p orbital along the axis of Vzz holds 1.69 electrons, and the two across it 1.84 each on average. These counts move charge from anions to cations, so they compare only between sites with like neighbours, and to about 0.03 electron. In our tests an imbalance of under 0.2 electron followed the gradient poorly.", "Where the asymmetry is near 1, Vzz's sign and axis say little."]}, "run_times": {"this_property": ["r²SCAN+rVV10 single point with electric field gradients (12 atoms, 72 k-points): 15 s on 16 vCPUs (Intel Xeon).", "r²SCAN+rVV10 single point (12 atoms, 72 k-points): 21 s on 16 vCPUs (Intel Xeon).", "Together these used 9.6 vCPU-minutes."]}}